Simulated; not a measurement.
{"material": "amorphous Sc₀.₅Si₀.₅O₁.₂₇N₀.₃₂ on GaN", "family": "amorphous insulators on GaN and silicon carbide", "design": {"channel": "GaN", "host": "Sc", "guest": "Si", "share": 0.5, "nitrogen": 0.2}, "what": "one periodic stack of amorphous Sc₀.₅Si₀.₅O₁.₂₇N₀.₃₂ and GaN(0001), with two interfaces", "formula": "Ga120Sc23H18N137O64Si23", "method": "Quenched from the melt with the learned potential PET-MAD, and partly relaxed in r²SCAN with the channel's inner planes held. The barriers use this stack's line-up, HSE06 edges for the channel, and dielectric-dependent PBE0 edges for the vibrating glass. The channel is two mirrored halves, whose backs are capped with hydrogen and face each other across a gap.", "check_against_measurements": {"summary": "Barriers for holes were compared with 18 photoemission values from three groups, mostly of simple oxides on GaN. A change of insulator within one group's values was 0.63 eV off, against 1.03 eV for predicting no change, but among the metal oxides alone it was hardly better than predicting no change. Barriers for electrons failed the same check (1.6 eV off, no better than no change), and oxynitrides, the interface's own dipole and the other properties are unchecked.", "properties": {"barrier for holes": {"bar": "missed, with an error in a change of 0.63 eV, where 0.5 was allowed and predicting no change gives 1.03", "least_change_taken_as_resolved": "0.65 eV"}}, "failed": {"barrier for electrons": "an error in a change of 1.63 eV, against a bar of 0.50 and 1.60 for predicting no change"}}, "known_limit": "Against 12 measured cases on GaN and SiC, ten of this method's conduction edges were within about 0.8 eV, as often high as low. MgO's was about 3 eV too low, and that of an oxide of Al and Ti 1.5 eV too high. So a change in the barrier for electrons between insulators was no better than predicting none.", "caveats": ["By our own rule, a cell is partly crystallised if its cations' strongest Bragg peak is over half a perfect crystal's. Glassy ones have 0.15 to 0.4 of it, and some lie between.", "The hybrid's gaps of these glasses can miss those of real films by about 2 eV either way. Silica's is 9.9 eV against a measured 8.9 (Afanas'ev and Stesmans, 2000), and MgO's barriers on GaN are 2.3 eV for holes and 0.1 for electrons, against a measured 1.2 and 2.8 (Supardan and colleagues, 2019)."], "against_photoemission": "This very pair wasn't compared. In the check's SiO₂ on GaN, the barrier for holes is within 0.1 eV of the median of 2 series of measurements (whose values span 1.2 eV). Nitrogen moves the valence edge, and this design may miss by another amount.", "quench_ps": 13.8, "partly_crystallised": false, "strongest_bragg_peak_of_the_cations": 0.191, "barriers_ev": {"electrons": 2.033, "holes": 0.683}, "r2scan_gap_at_one_k_point_ev": 2.246, "largest_force_left_ev_angstrom": 0.045, "structure_from_learned_potential": {"lattice_angstrom": [[9.567, 5.524, 0.0], [-9.567, 5.524, 0.0], [0.0, 0.0, 46.015]], "sites_fractional": [["Ga", 0.001, 0.4976, 0.6115], ["Ga", 0.1684, 0.8297, 0.6093], ["Ga", 0.0014, 0.9964, 0.6096], ["Ga", 0.1623, 0.3304, 0.6083], ["Ga", 0.3344, 0.6629, 0.6076], ["Ga", 0.3368, 0.176, 0.6098], ["Ga", 0.5014, 0.4995, 0.6081], ["Ga", 0.6639, 0.8309, 0.6053], ["Ga", 0.496, 0.0032, 0.6101], ["Ga", 0.6644, 0.3344, 0.6129], ["Ga", 0.833, 0.6651, 0.611], ["Ga", 0.8312, 0.1721, 0.6093], ["N", 0.1668, 0.6633, 0.5959], ["N", 0.3307, 0.0029, 0.5967], ["N", 0.1648, 0.1633, 0.5959], ["N", 0.332, 0.4962, 0.5947], ["N", 0.4968, 0.837, 0.5955], ["N", 0.5045, 0.3359, 0.5945], ["N", 0.6694, 0.6672, 0.5943], ["N", 0.8342, 0.0017, 0.5967], ["N", 0.6613, 0.167, 0.5965], ["N", 0.8333, 0.4976, 0.5971], ["N", 0.0025, 0.831, 0.596], ["N", 0.9969, 0.3336, 0.5942], ["Ga", 0.1655, 0.6652, 0.5533], ["Ga", 0.333, 0.0008, 0.5537], ["Ga", 0.1667, 0.1662, 0.5534], ["Ga", 0.3332, 0.4989, 0.5527], ["Ga", 0.4989, 0.8343, 0.5527], ["Ga", 0.5015, 0.3336, 0.553], ["Ga", 0.6675, 0.6657, 0.5525], ["Ga", 0.8346, 0.0014, 0.5533], ["Ga", 0.6659, 0.1677, 0.5538], ["Ga", 0.8331, 0.499, 0.5544], ["Ga", 0.9999, 0.8325, 0.5535], ["Ga", 0.9996, 0.334, 0.5528], ["N", 0.0, 0.5, 0.5394], ["N", 0.1667, 0.8333, 0.5394], ["N", 0.0, 0.0, 0.5394], ["N", 0.1667, 0.3333, 0.5394], ["N", 0.3333, 0.6667, 0.5394], ["N", 0.3333, 0.1667, 0.5394], ["N", 0.5, 0.5, 0.5394], ["N", 0.6667, 0.8333, 0.5394], ["N", 0.5, 0.0, 0.5394], ["N", 0.6667, 0.3333, 0.5394], ["N", 0.8333, 0.6667, 0.5394], ["N", 0.8333, 0.1667, 0.5394], ["Ga", 0.0, 0.5, 0.4969], ["Ga", 0.1667, 0.8333, 0.4969], ["Ga", 0.0, 0.0, 0.4969], ["Ga", 0.1667, 0.3333, 0.4969], ["Ga", 0.3333, 0.6667, 0.4969], ["Ga", 0.3333, 0.1667, 0.4969], ["Ga", 0.5, 0.5, 0.4969], ["Ga", 0.6667, 0.8333, 0.4969], ["Ga", 0.5, 0.0, 0.4969], ["Ga", 0.6667, 0.3333, 0.4969], ["Ga", 0.8333, 0.6667, 0.4969], ["Ga", 0.8333, 0.1667, 0.4969], ["N", 0.1667, 0.6667, 0.483], ["N", 0.3333, 1.0, 0.483], ["N", 0.1667, 0.1667, 0.483], ["N", 0.3333, 0.5, 0.483], ["N", 0.5, 0.8333, 0.483], ["N", 0.5, 0.3333, 0.483], ["N", 0.6667, 0.6667, 0.483], ["N", 0.8333, 1.0, 0.483], ["N", 0.6667, 0.1667, 0.483], ["N", 0.8333, 0.5, 0.483], ["N", 0.0, 0.8333, 0.483], ["N", 1.0, 0.3333, 0.483], ["Ga", 0.1667, 0.6667, 0.4404], ["Ga", 0.3333, 1.0, 0.4404], ["Ga", 0.1667, 0.1667, 0.4404], ["Ga", 0.3333, 0.5, 0.4404], ["Ga", 0.5, 0.8333, 0.4404], ["Ga", 0.5, 0.3333, 0.4404], ["Ga", 0.6667, 0.6667, 0.4404], ["Ga", 0.8333, 1.0, 0.4404], ["Ga", 0.6667, 0.1667, 0.4404], ["Ga", 0.8333, 0.5, 0.4404], ["Ga", 0.0, 0.8333, 0.4404], ["Ga", 1.0, 0.3333, 0.4404], ["N", 0.0, 0.5, 0.4265], ["N", 0.1667, 0.8333, 0.4265], ["N", 0.0, 0.0, 0.4265], ["N", 0.1667, 0.3333, 0.4265], ["N", 0.3333, 0.6667, 0.4265], ["N", 0.3333, 0.1667, 0.4265], ["N", 0.5, 0.5, 0.4265], ["N", 0.6667, 0.8333, 0.4265], ["N", 0.5, 0.0, 0.4265], ["N", 0.6667, 0.3333, 0.4265], ["N", 0.8333, 0.6667, 0.4265], ["N", 0.8333, 0.1667, 0.4265], ["Ga", 0.0, 0.5, 0.384], ["Ga", 0.1667, 0.8333, 0.384], ["Ga", 0.0, 0.0, 0.384], ["Ga", 0.1667, 0.3333, 0.384], ["Ga", 0.3333, 0.6667, 0.384], ["Ga", 0.3333, 0.1667, 0.384], ["Ga", 0.5, 0.5, 0.384], ["Ga", 0.6667, 0.8333, 0.384], ["Ga", 0.5, 0.0, 0.384], ["Ga", 0.6667, 0.3333, 0.384], ["Ga", 0.8333, 0.6667, 0.384], ["Ga", 0.8333, 0.1667, 0.384], ["N", 0.1667, 0.6667, 0.3701], ["N", 0.3333, 1.0, 0.3701], ["N", 0.1667, 0.1667, 0.3701], ["N", 0.3333, 0.5, 0.3701], ["N", 0.5, 0.8333, 0.3701], ["N", 0.5, 0.3333, 0.3701], ["N", 0.6667, 0.6667, 0.3701], ["N", 0.8333, 1.0, 0.3701], ["N", 0.6667, 0.1667, 0.3701], ["N", 0.8333, 0.5, 0.3701], ["N", 0.0, 0.8333, 0.3701], ["N", 1.0, 0.3333, 0.3701], ["H", 0.3333, 1.0, 0.3479], ["H", 0.1667, 0.1667, 0.3479], ["H", 0.3333, 0.5, 0.3479], ["H", 0.5, 0.8333, 0.3479], ["H", 0.6667, 0.6667, 0.3479], ["H", 0.6667, 0.1667, 0.3479], ["H", 0.8333, 0.5, 0.3479], ["H", 0.0, 0.8333, 0.3479], ["H", 1.0, 0.3333, 0.3479], ["Ga", 0.9964, 0.5155, 0.0008], ["Ga", 0.1682, 0.8325, 0.9969], ["Ga", 0.001, 0.9971, 0.0006], ["Ga", 0.1661, 0.3353, 0.0009], ["Ga", 0.3434, 0.6705, 0.9983], ["Ga", 0.3302, 0.1643, 0.9993], ["Ga", 0.4976, 0.4912, 0.9981], ["Ga", 0.6677, 0.8254, 0.0015], ["Ga", 0.5008, 0.0027, 0.0003], ["Ga", 0.6714, 0.329, 0.9997], ["Ga", 0.8427, 0.664, 0.9993], ["Ga", 0.8291, 0.1613, 0.0016], ["N", 0.173, 0.6687, 0.0123], ["N", 0.3303, 0.9979, 0.0139], ["N", 0.1646, 0.1676, 0.0141], ["N", 0.3358, 0.5011, 0.0135], ["N", 0.5055, 0.8369, 0.0141], ["N", 0.5025, 0.328, 0.0127], ["N", 0.6687, 0.6567, 0.013], ["N", 0.8341, 0.9967, 0.0143], ["N", 0.6677, 0.1657, 0.0156], ["N", 0.8273, 0.4936, 0.0161], ["N", 0.0058, 0.8348, 0.0146], ["N", 0.9976, 0.339, 0.0112], ["Ga", 0.1683, 0.6682, 0.0558], ["Ga", 0.3324, 0.9995, 0.056], ["Ga", 0.1666, 0.1663, 0.0565], ["Ga", 0.3346, 0.501, 0.0561], ["Ga", 0.5007, 0.8343, 0.0564], ["Ga", 0.5007, 0.3325, 0.0557], ["Ga", 0.6671, 0.6642, 0.0559], ["Ga", 0.8336, 0.9992, 0.0567], ["Ga", 0.6662, 0.1668, 0.0571], ["Ga", 0.8321, 0.499, 0.0574], ["Ga", 0.0015, 0.8335, 0.0564], ["Ga", 0.9996, 0.3343, 0.0559], ["N", 0.0, 0.5, 0.0704], ["N", 0.1667, 0.8333, 0.0704], ["N", 0.0, 0.0, 0.0704], ["N", 0.1667, 0.3333, 0.0704], ["N", 0.3333, 0.6667, 0.0704], ["N", 0.3333, 0.1667, 0.0704], ["N", 0.5, 0.5, 0.0704], ["N", 0.6667, 0.8333, 0.0704], ["N", 0.5, 0.0, 0.0704], ["N", 0.6667, 0.3333, 0.0704], ["N", 0.8333, 0.6667, 0.0704], ["N", 0.8333, 0.1667, 0.0704], ["Ga", 0.0, 0.5, 0.1129], ["Ga", 0.1667, 0.8333, 0.1129], ["Ga", 0.0, 0.0, 0.1129], ["Ga", 0.1667, 0.3333, 0.1129], ["Ga", 0.3333, 0.6667, 0.1129], ["Ga", 0.3333, 0.1667, 0.1129], ["Ga", 0.5, 0.5, 0.1129], ["Ga", 0.6667, 0.8333, 0.1129], ["Ga", 0.5, 0.0, 0.1129], ["Ga", 0.6667, 0.3333, 0.1129], ["Ga", 0.8333, 0.6667, 0.1129], ["Ga", 0.8333, 0.1667, 0.1129], ["N", 0.1667, 0.6667, 0.1268], ["N", 0.3333, 1.0, 0.1268], ["N", 0.1667, 0.1667, 0.1268], ["N", 0.3333, 0.5, 0.1268], ["N", 0.5, 0.8333, 0.1268], ["N", 0.5, 0.3333, 0.1268], ["N", 0.6667, 0.6667, 0.1268], ["N", 0.8333, 1.0, 0.1268], ["N", 0.6667, 0.1667, 0.1268], ["N", 0.8333, 0.5, 0.1268], ["N", 0.0, 0.8333, 0.1268], ["N", 1.0, 0.3333, 0.1268], ["Ga", 0.1667, 0.6667, 0.1693], ["Ga", 0.3333, 1.0, 0.1693], ["Ga", 0.1667, 0.1667, 0.1693], ["Ga", 0.3333, 0.5, 0.1693], ["Ga", 0.5, 0.8333, 0.1693], ["Ga", 0.5, 0.3333, 0.1693], ["Ga", 0.6667, 0.6667, 0.1693], ["Ga", 0.8333, 1.0, 0.1693], ["Ga", 0.6667, 0.1667, 0.1693], ["Ga", 0.8333, 0.5, 0.1693], ["Ga", 0.0, 0.8333, 0.1693], ["Ga", 1.0, 0.3333, 0.1693], ["N", 0.0, 0.5, 0.1832], ["N", 0.1667, 0.8333, 0.1832], ["N", 0.0, 0.0, 0.1832], ["N", 0.1667, 0.3333, 0.1832], ["N", 0.3333, 0.6667, 0.1832], ["N", 0.3333, 0.1667, 0.1832], ["N", 0.5, 0.5, 0.1832], ["N", 0.6667, 0.8333, 0.1832], ["N", 0.5, 0.0, 0.1832], ["N", 0.6667, 0.3333, 0.1832], ["N", 0.8333, 0.6667, 0.1832], ["N", 0.8333, 0.1667, 0.1832], ["Ga", 0.0, 0.5, 0.2258], ["Ga", 0.1667, 0.8333, 0.2258], ["Ga", 0.0, 0.0, 0.2258], ["Ga", 0.1667, 0.3333, 0.2258], ["Ga", 0.3333, 0.6667, 0.2258], ["Ga", 0.3333, 0.1667, 0.2258], ["Ga", 0.5, 0.5, 0.2258], ["Ga", 0.6667, 0.8333, 0.2258], ["Ga", 0.5, 0.0, 0.2258], ["Ga", 0.6667, 0.3333, 0.2258], ["Ga", 0.8333, 0.6667, 0.2258], ["Ga", 0.8333, 0.1667, 0.2258], ["N", 0.1667, 0.6667, 0.2397], ["N", 0.3333, 1.0, 0.2397], ["N", 0.1667, 0.1667, 0.2397], ["N", 0.3333, 0.5, 0.2397], ["N", 0.5, 0.8333, 0.2397], ["N", 0.5, 0.3333, 0.2397], ["N", 0.6667, 0.6667, 0.2397], ["N", 0.8333, 1.0, 0.2397], ["N", 0.6667, 0.1667, 0.2397], ["N", 0.8333, 0.5, 0.2397], ["N", 0.0, 0.8333, 0.2397], ["N", 1.0, 0.3333, 0.2397], ["H", 0.3333, 1.0, 0.2618], ["H", 0.1667, 0.1667, 0.2618], ["H", 0.3333, 0.5, 0.2618], ["H", 0.5, 0.8333, 0.2618], ["H", 0.6667, 0.6667, 0.2618], ["H", 0.6667, 0.1667, 0.2618], ["H", 0.8333, 0.5, 0.2618], ["H", 0.0, 0.8333, 0.2618], ["H", 1.0, 0.3333, 0.2618], ["O", 0.2668, 0.512, 0.7083], ["O", 0.4973, 0.0946, 0.7184], ["O", 0.3238, 0.791, 0.9073], ["O", 0.3433, 0.3343, 0.7493], ["O", 0.6139, 0.8915, 0.9221], ["O", 0.9189, 0.4219, 0.8278], ["Si", 0.8399, 0.7307, 0.8874], ["Si", 0.3102, 0.3079, 0.9458], ["O", 0.4996, 0.6298, 0.914], ["Sc", 0.2111, 0.6316, 0.6769], ["Sc", 0.0132, 0.8265, 0.9383], ["O", 0.8157, 0.5527, 0.7143], ["Sc", 0.129, 0.7802, 0.8611], ["O", 0.0617, 0.36, 0.7516], ["O", 0.8169, 0.8491, 0.6927], ["N", 0.0136, 0.4843, 0.6536], ["Si", 0.8395, 0.2116, 0.8975], ["O", 0.8978, 0.6478, 0.9077], ["O", 0.5245, 0.6845, 0.6942], ["O", 0.9696, 0.9588, 0.961], ["Sc", 0.4394, 0.5003, 0.7214], ["N", 0.6783, 0.1481, 0.9099], ["O", 0.7839, 0.1984, 0.7676], ["Sc", 0.396, 0.9114, 0.7367], ["N", 0.0049, 0.2941, 0.6978], ["O", 0.4794, 0.361, 0.6988], ["N", 0.6791, 0.6576, 0.8706], ["O", 0.0229, 0.8092, 0.6952], ["N", 0.3059, 0.1562, 0.957], ["Si", 0.9704, 0.9573, 0.7573], ["N", 0.3798, 0.7083, 0.958], ["Si", 0.8002, 0.0753, 0.7852], ["O", 0.9374, 0.38, 0.9041], ["O", 0.2103, 0.8157, 0.6489], ["O", 0.0528, 0.1098, 0.8519], ["Sc", 0.9937, 0.676, 0.7373], ["O", 0.1642, 0.8955, 0.8234], ["Si", 0.4995, 0.3607, 0.6632], ["O", 0.396, 0.518, 0.8621], ["N", 0.8532, 0.669, 0.6514], ["O", 0.6407, 0.813, 0.6461], ["Si", 0.9639, 0.1879, 0.8436], ["O", 0.8029, 0.8157, 0.8153], ["Sc", 0.8014, 0.9924, 0.6654], ["Sc", 0.8412, 0.5017, 0.6724], ["O", 0.1219, 0.3097, 0.6466], ["O", 0.3776, 0.9691, 0.8588], ["N", 0.9378, 0.6465, 0.966], ["Sc", 0.8581, 0.1756, 0.7285], ["O", 0.1888, 0.8674, 0.7373], ["Si", 0.1463, 0.9445, 0.7124], ["N", 0.6472, 0.341, 0.6557], ["Sc", 0.6724, 0.8245, 0.7231], ["O", 0.1634, 0.5086, 0.8097], ["Sc", 0.3555, 0.5386, 0.819], ["Sc", 0.6828, 0.6692, 0.7823], ["O", 0.7686, 0.3051, 0.7132], ["Sc", 0.5098, 0.933, 0.8906], ["Si", 0.7696, 0.4187, 0.7365], ["Si", 0.3578, 0.0401, 0.9461], ["O", 0.3679, 0.1299, 0.7795], ["O", 0.7122, 0.0258, 0.7001], ["Sc", 0.3576, 0.999, 0.8118], ["O", 0.6612, 0.781, 0.9619], ["Sc", 0.2629, 0.2999, 0.864], ["O", 0.7348, 0.3283, 0.9589], ["Si", 0.6699, 0.1613, 0.9464], ["O", 0.3403, 0.8289, 0.6946], ["Sc", 0.108, 0.373, 0.9225], ["Si", 0.3278, 0.9313, 0.6706], ["Si", 0.7634, 0.6791, 0.8374], ["Si", 0.316, 0.0439, 0.8816], ["Sc", 0.0078, 0.94, 0.8272], ["N", 0.5083, 0.063, 0.9614], ["O", 0.5258, 0.7922, 0.8668], ["O", 0.2661, 0.0215, 0.6879], ["Si", 0.5145, 0.831, 0.7841], ["O", 0.3675, 0.6556, 0.6482], ["O", 0.1176, 0.5707, 0.9375], ["N", 0.9305, 0.1751, 0.8081], ["N", 0.5047, 0.6827, 0.7944], ["Si", 0.9929, 0.3175, 0.6618], ["O", 0.0811, 0.5689, 0.7142], ["Sc", 0.4527, 0.2346, 0.7388], ["N", 0.8282, 0.1829, 0.6506], ["O", 0.1562, 0.9282, 0.8904], ["Si", 0.5141, 0.6606, 0.6599], ["N", 0.5142, 0.5145, 0.6492], ["O", 0.0828, 0.0301, 0.7288], ["O", 0.1739, 0.3207, 0.9602], ["O", 0.1435, 0.6126, 0.8609], ["O", 0.4027, 0.0723, 0.9115], ["O", 0.9682, 0.9575, 0.6504], ["O", 0.297, 0.3353, 0.8186], ["O", 0.3428, 0.1806, 0.8646], ["Si", 0.2591, 0.7312, 0.9389], ["O", 0.5302, 0.8481, 0.7479], ["Sc", 0.8244, 0.9763, 0.9364], ["O", 0.8995, 0.4922, 0.76], ["Si", 0.0731, 0.4815, 0.8401], ["N", 0.8388, 0.9961, 0.7556], ["O", 0.3657, 0.229, 0.6479], ["O", 0.3859, 0.8685, 0.7861], ["O", 0.7784, 0.1149, 0.9624], ["O", 0.0686, 0.0295, 0.7856], ["Sc", 0.2483, 0.2219, 0.7838], ["Sc", 0.8986, 0.5045, 0.934], ["Sc", 0.6425, 0.1622, 0.6819], ["O", 0.9081, 0.7882, 0.7572], ["O", 0.6876, 0.5535, 0.8146], ["O", 0.8736, 0.8593, 0.9091], ["O", 0.4766, 0.0209, 0.6531], ["O", 0.6129, 0.64, 0.7416], ["N", 0.2224, 0.863, 0.9536], ["N", 0.9256, 0.7513, 0.8545], ["Sc", 0.9553, 0.3725, 0.788], ["O", 0.2657, 0.3221, 0.9116], ["O", 0.9462, 0.1677, 0.9148], ["Si", 0.1053, 0.4306, 0.7199], ["O", 0.0869, 0.3491, 0.8558], ["Si", 0.5293, 0.7437, 0.9398], ["Si", 0.9112, 0.8126, 0.6709], ["Si", 0.5245, 0.6544, 0.8788], ["O", 0.8303, 0.1528, 0.8642], ["O", 0.648, 0.9683, 0.799], ["O", 0.4492, 0.4403, 0.9593], ["O", 0.6285, 0.3723, 0.7535]]}, "structure_after_r2scan": {"lattice_angstrom": [[9.567, 5.524, 0.0], [-9.567, 5.524, 0.0], [0.0, 0.0, 46.015]], "sites_fractional": [["Ga", 0.0019, 0.4988, 0.6118], ["Ga", 0.1687, 0.831, 0.6094], ["Ga", 0.0011, 0.9964, 0.6098], ["Ga", 0.1624, 0.3307, 0.6088], ["Ga", 0.3343, 0.6636, 0.6079], ["Ga", 0.3373, 0.1771, 0.6103], ["Ga", 0.5014, 0.5003, 0.6085], ["Ga", 0.6639, 0.8313, 0.6056], ["Ga", 0.4961, 0.004, 0.6104], ["Ga", 0.6646, 0.3353, 0.6133], ["Ga", 0.8335, 0.6656, 0.6115], ["Ga", 0.8316, 0.1733, 0.6096], ["N", 0.1677, 0.6649, 0.596], ["N", 0.3314, 0.0041, 0.5968], ["N", 0.165, 0.1639, 0.5962], ["N", 0.3318, 0.4968, 0.5949], ["N", 0.497, 0.8375, 0.5956], ["N", 0.5046, 0.3369, 0.5948], ["N", 0.6696, 0.6677, 0.5946], ["N", 0.8342, 0.0022, 0.5968], ["N", 0.6614, 0.1677, 0.5968], ["N", 0.8337, 0.4984, 0.5973], ["N", 0.0026, 0.8317, 0.5962], ["N", 0.9978, 0.3345, 0.5944], ["Ga", 0.1657, 0.6654, 0.5534], ["Ga", 0.3331, 0.001, 0.5538], ["Ga", 0.1668, 0.1663, 0.5536], ["Ga", 0.333, 0.4989, 0.5529], ["Ga", 0.4989, 0.8345, 0.5528], ["Ga", 0.5016, 0.3339, 0.5532], ["Ga", 0.6676, 0.6657, 0.5528], ["Ga", 0.8346, 0.0016, 0.5535], ["Ga", 0.6658, 0.1677, 0.554], ["Ga", 0.833, 0.499, 0.5546], ["Ga", 0.9999, 0.8326, 0.5536], ["Ga", 0.9998, 0.3342, 0.553], ["N", 0.0, 0.5, 0.5394], ["N", 0.1667, 0.8333, 0.5394], ["N", 0.0, 0.0, 0.5394], ["N", 0.1667, 0.3333, 0.5394], ["N", 0.3333, 0.6667, 0.5394], ["N", 0.3333, 0.1667, 0.5394], ["N", 0.5, 0.5, 0.5394], ["N", 0.6667, 0.8333, 0.5394], ["N", 0.5, 0.0, 0.5394], ["N", 0.6667, 0.3333, 0.5394], ["N", 0.8333, 0.6667, 0.5394], ["N", 0.8333, 0.1667, 0.5394], ["Ga", 0.0, 0.5, 0.4969], ["Ga", 0.1667, 0.8333, 0.4969], ["Ga", 0.0, 0.0, 0.4969], ["Ga", 0.1667, 0.3333, 0.4969], ["Ga", 0.3333, 0.6667, 0.4969], ["Ga", 0.3333, 0.1667, 0.4969], ["Ga", 0.5, 0.5, 0.4969], ["Ga", 0.6667, 0.8333, 0.4969], ["Ga", 0.5, 0.0, 0.4969], ["Ga", 0.6667, 0.3333, 0.4969], ["Ga", 0.8333, 0.6667, 0.4969], ["Ga", 0.8333, 0.1667, 0.4969], ["N", 0.1667, 0.6667, 0.483], ["N", 0.3333, 1.0, 0.483], ["N", 0.1667, 0.1667, 0.483], ["N", 0.3333, 0.5, 0.483], ["N", 0.5, 0.8333, 0.483], ["N", 0.5, 0.3333, 0.483], ["N", 0.6667, 0.6667, 0.483], ["N", 0.8333, 1.0, 0.483], ["N", 0.6667, 0.1667, 0.483], ["N", 0.8333, 0.5, 0.483], ["N", 0.0, 0.8333, 0.483], ["N", 1.0, 0.3333, 0.483], ["Ga", 0.1667, 0.6667, 0.4404], ["Ga", 0.3333, 1.0, 0.4404], ["Ga", 0.1667, 0.1667, 0.4404], ["Ga", 0.3333, 0.5, 0.4404], ["Ga", 0.5, 0.8333, 0.4404], ["Ga", 0.5, 0.3333, 0.4404], ["Ga", 0.6667, 0.6667, 0.4404], ["Ga", 0.8333, 1.0, 0.4404], ["Ga", 0.6667, 0.1667, 0.4404], ["Ga", 0.8333, 0.5, 0.4404], ["Ga", 0.0, 0.8333, 0.4404], ["Ga", 1.0, 0.3333, 0.4404], ["N", 0.0, 0.5, 0.4265], ["N", 0.1667, 0.8333, 0.4265], ["N", 0.0, 0.0, 0.4265], ["N", 0.1667, 0.3333, 0.4265], ["N", 0.3333, 0.6667, 0.4265], ["N", 0.3333, 0.1667, 0.4265], ["N", 0.5, 0.5, 0.4265], ["N", 0.6667, 0.8333, 0.4265], ["N", 0.5, 0.0, 0.4265], ["N", 0.6667, 0.3333, 0.4265], ["N", 0.8333, 0.6667, 0.4265], ["N", 0.8333, 0.1667, 0.4265], ["Ga", 0.0, 0.5, 0.384], ["Ga", 0.1667, 0.8333, 0.384], ["Ga", 0.0, 0.0, 0.384], ["Ga", 0.1667, 0.3333, 0.384], ["Ga", 0.3333, 0.6667, 0.384], ["Ga", 0.3333, 0.1667, 0.384], ["Ga", 0.5, 0.5, 0.384], ["Ga", 0.6667, 0.8333, 0.384], ["Ga", 0.5, 0.0, 0.384], ["Ga", 0.6667, 0.3333, 0.384], ["Ga", 0.8333, 0.6667, 0.384], ["Ga", 0.8333, 0.1667, 0.384], ["N", 0.1667, 0.6667, 0.3701], ["N", 0.3333, 1.0, 0.3701], ["N", 0.1667, 0.1667, 0.3701], ["N", 0.3333, 0.5, 0.3701], ["N", 0.5, 0.8333, 0.3701], ["N", 0.5, 0.3333, 0.3701], ["N", 0.6667, 0.6667, 0.3701], ["N", 0.8333, 1.0, 0.3701], ["N", 0.6667, 0.1667, 0.3701], ["N", 0.8333, 0.5, 0.3701], ["N", 0.0, 0.8333, 0.3701], ["N", 1.0, 0.3333, 0.3701], ["H", 0.3333, 1.0, 0.3479], ["H", 0.1667, 0.1667, 0.3479], ["H", 0.3333, 0.5, 0.3479], ["H", 0.5, 0.8333, 0.3479], ["H", 0.6667, 0.6667, 0.3479], ["H", 0.6667, 0.1667, 0.3479], ["H", 0.8333, 0.5, 0.3479], ["H", 0.0, 0.8333, 0.3479], ["H", 1.0, 0.3333, 0.3479], ["Ga", 0.9951, 0.5207, 0.9993], ["Ga", 0.1694, 0.8341, 0.9973], ["Ga", 0.9997, 0.997, 0.0008], ["Ga", 0.1649, 0.3365, 0.0009], ["Ga", 0.3423, 0.6712, 0.9986], ["Ga", 0.3293, 0.1652, 0.9993], ["Ga", 0.4964, 0.4914, 0.9981], ["Ga", 0.6667, 0.8262, 0.0015], ["Ga", 0.5001, 0.0037, 0.0004], ["Ga", 0.6712, 0.3299, 0.0001], ["Ga", 0.8416, 0.6631, 0.9996], ["Ga", 0.8287, 0.1624, 0.0016], ["N", 0.1728, 0.67, 0.0125], ["N", 0.3306, 0.9999, 0.0141], ["N", 0.1638, 0.1685, 0.0141], ["N", 0.3353, 0.5017, 0.0135], ["N", 0.5051, 0.8377, 0.0142], ["N", 0.5015, 0.3285, 0.0128], ["N", 0.6677, 0.6574, 0.013], ["N", 0.8331, 0.9971, 0.0143], ["N", 0.6671, 0.166, 0.0157], ["N", 0.8265, 0.4939, 0.0165], ["N", 0.0054, 0.8348, 0.0145], ["N", 0.9967, 0.3408, 0.0108], ["Ga", 0.168, 0.6679, 0.0557], ["Ga", 0.3323, 0.9997, 0.0561], ["Ga", 0.1664, 0.1664, 0.0564], ["Ga", 0.3343, 0.501, 0.056], ["Ga", 0.5007, 0.8345, 0.0563], ["Ga", 0.5006, 0.3327, 0.0557], ["Ga", 0.667, 0.6642, 0.0558], ["Ga", 0.8334, 0.9993, 0.0567], ["Ga", 0.6661, 0.1668, 0.0571], ["Ga", 0.8321, 0.4989, 0.0575], ["Ga", 0.0014, 0.8335, 0.0563], ["Ga", 0.9994, 0.3352, 0.0554], ["N", 0.0, 0.5, 0.0704], ["N", 0.1667, 0.8333, 0.0704], ["N", 0.0, 0.0, 0.0704], ["N", 0.1667, 0.3333, 0.0704], ["N", 0.3333, 0.6667, 0.0704], ["N", 0.3333, 0.1667, 0.0704], ["N", 0.5, 0.5, 0.0704], ["N", 0.6667, 0.8333, 0.0704], ["N", 0.5, 0.0, 0.0704], ["N", 0.6667, 0.3333, 0.0704], ["N", 0.8333, 0.6667, 0.0704], ["N", 0.8333, 0.1667, 0.0704], ["Ga", 0.0, 0.5, 0.1129], ["Ga", 0.1667, 0.8333, 0.1129], ["Ga", 0.0, 0.0, 0.1129], ["Ga", 0.1667, 0.3333, 0.1129], ["Ga", 0.3333, 0.6667, 0.1129], ["Ga", 0.3333, 0.1667, 0.1129], ["Ga", 0.5, 0.5, 0.1129], ["Ga", 0.6667, 0.8333, 0.1129], ["Ga", 0.5, 0.0, 0.1129], ["Ga", 0.6667, 0.3333, 0.1129], ["Ga", 0.8333, 0.6667, 0.1129], ["Ga", 0.8333, 0.1667, 0.1129], ["N", 0.1667, 0.6667, 0.1268], ["N", 0.3333, 1.0, 0.1268], ["N", 0.1667, 0.1667, 0.1268], ["N", 0.3333, 0.5, 0.1268], ["N", 0.5, 0.8333, 0.1268], ["N", 0.5, 0.3333, 0.1268], ["N", 0.6667, 0.6667, 0.1268], ["N", 0.8333, 1.0, 0.1268], ["N", 0.6667, 0.1667, 0.1268], ["N", 0.8333, 0.5, 0.1268], ["N", 0.0, 0.8333, 0.1268], ["N", 1.0, 0.3333, 0.1268], ["Ga", 0.1667, 0.6667, 0.1693], ["Ga", 0.3333, 1.0, 0.1693], ["Ga", 0.1667, 0.1667, 0.1693], ["Ga", 0.3333, 0.5, 0.1693], ["Ga", 0.5, 0.8333, 0.1693], ["Ga", 0.5, 0.3333, 0.1693], ["Ga", 0.6667, 0.6667, 0.1693], ["Ga", 0.8333, 1.0, 0.1693], ["Ga", 0.6667, 0.1667, 0.1693], ["Ga", 0.8333, 0.5, 0.1693], ["Ga", 0.0, 0.8333, 0.1693], ["Ga", 1.0, 0.3333, 0.1693], ["N", 0.0, 0.5, 0.1832], ["N", 0.1667, 0.8333, 0.1832], ["N", 0.0, 0.0, 0.1832], ["N", 0.1667, 0.3333, 0.1832], ["N", 0.3333, 0.6667, 0.1832], ["N", 0.3333, 0.1667, 0.1832], ["N", 0.5, 0.5, 0.1832], ["N", 0.6667, 0.8333, 0.1832], ["N", 0.5, 0.0, 0.1832], ["N", 0.6667, 0.3333, 0.1832], ["N", 0.8333, 0.6667, 0.1832], ["N", 0.8333, 0.1667, 0.1832], ["Ga", 0.0, 0.5, 0.2258], ["Ga", 0.1667, 0.8333, 0.2258], ["Ga", 0.0, 0.0, 0.2258], ["Ga", 0.1667, 0.3333, 0.2258], ["Ga", 0.3333, 0.6667, 0.2258], ["Ga", 0.3333, 0.1667, 0.2258], ["Ga", 0.5, 0.5, 0.2258], ["Ga", 0.6667, 0.8333, 0.2258], ["Ga", 0.5, 0.0, 0.2258], ["Ga", 0.6667, 0.3333, 0.2258], ["Ga", 0.8333, 0.6667, 0.2258], ["Ga", 0.8333, 0.1667, 0.2258], ["N", 0.1667, 0.6667, 0.2397], ["N", 0.3333, 1.0, 0.2397], ["N", 0.1667, 0.1667, 0.2397], ["N", 0.3333, 0.5, 0.2397], ["N", 0.5, 0.8333, 0.2397], ["N", 0.5, 0.3333, 0.2397], ["N", 0.6667, 0.6667, 0.2397], ["N", 0.8333, 1.0, 0.2397], ["N", 0.6667, 0.1667, 0.2397], ["N", 0.8333, 0.5, 0.2397], ["N", 0.0, 0.8333, 0.2397], ["N", 1.0, 0.3333, 0.2397], ["H", 0.3333, 1.0, 0.2618], ["H", 0.1667, 0.1667, 0.2618], ["H", 0.3333, 0.5, 0.2618], ["H", 0.5, 0.8333, 0.2618], ["H", 0.6667, 0.6667, 0.2618], ["H", 0.6667, 0.1667, 0.2618], ["H", 0.8333, 0.5, 0.2618], ["H", 0.0, 0.8333, 0.2618], ["H", 1.0, 0.3333, 0.2618], ["O", 0.266, 0.516, 0.709], ["O", 0.4973, 0.098, 0.7187], ["O", 0.3218, 0.7925, 0.9077], ["O", 0.3429, 0.3383, 0.7493], ["O", 0.6113, 0.892, 0.9224], ["O", 0.9163, 0.4261, 0.8285], ["Si", 0.8375, 0.7319, 0.8878], ["Si", 0.3077, 0.3078, 0.9457], ["O", 0.4964, 0.6304, 0.9142], ["Sc", 0.2107, 0.6338, 0.6775], ["Sc", 0.0093, 0.8232, 0.939], ["O", 0.8153, 0.5579, 0.7147], ["Sc", 0.128, 0.7807, 0.8608], ["O", 0.0588, 0.3642, 0.7521], ["O", 0.8168, 0.852, 0.6929], ["N", 0.0153, 0.4868, 0.6536], ["Si", 0.8375, 0.212, 0.8977], ["O", 0.8908, 0.6475, 0.909], ["O", 0.5231, 0.6874, 0.6944], ["O", 0.964, 0.9541, 0.9615], ["Sc", 0.4395, 0.503, 0.7215], ["N", 0.677, 0.1497, 0.9104], ["O", 0.7814, 0.2002, 0.7677], ["Sc", 0.395, 0.9144, 0.7369], ["N", 0.0039, 0.2995, 0.6982], ["O", 0.4809, 0.3634, 0.6991], ["N", 0.6774, 0.6614, 0.871], ["O", 0.0217, 0.812, 0.6958], ["N", 0.3023, 0.1556, 0.9571], ["Si", 0.9695, 0.9608, 0.7578], ["N", 0.3773, 0.7088, 0.9583], ["Si", 0.7985, 0.0779, 0.7853], ["O", 0.9355, 0.3803, 0.904], ["O", 0.209, 0.8187, 0.6491], ["O", 0.0499, 0.1099, 0.852], ["Sc", 0.9927, 0.68, 0.7379], ["O", 0.1613, 0.8945, 0.8231], ["Si", 0.5005, 0.3625, 0.6636], ["O", 0.394, 0.5194, 0.8625], ["N", 0.8541, 0.6698, 0.6519], ["O", 0.6405, 0.8141, 0.6463], ["Si", 0.9613, 0.1883, 0.8438], ["O", 0.8017, 0.8166, 0.8157], ["Sc", 0.8012, 0.9944, 0.6656], ["Sc", 0.843, 0.5028, 0.6732], ["O", 0.1217, 0.3098, 0.6471], ["O", 0.3749, 0.9696, 0.8589], ["N", 0.9402, 0.6408, 0.9672], ["Sc", 0.8579, 0.1805, 0.7289], ["O", 0.1883, 0.8713, 0.7378], ["Si", 0.1452, 0.9476, 0.7128], ["N", 0.6486, 0.3437, 0.656], ["Sc", 0.6709, 0.8271, 0.7233], ["O", 0.1603, 0.5123, 0.8104], ["Sc", 0.3531, 0.544, 0.8197], ["Sc", 0.6801, 0.6707, 0.7829], ["O", 0.7675, 0.3101, 0.7135], ["Sc", 0.5084, 0.9357, 0.8909], ["Si", 0.7677, 0.4235, 0.7368], ["Si", 0.3547, 0.0399, 0.946], ["O", 0.3649, 0.1334, 0.7798], ["O", 0.713, 0.0297, 0.7004], ["Sc", 0.3552, 0.0017, 0.8119], ["O", 0.6581, 0.7804, 0.9621], ["Sc", 0.2609, 0.3019, 0.8633], ["O", 0.7338, 0.3279, 0.9593], ["Si", 0.6672, 0.1608, 0.9467], ["O", 0.3393, 0.8316, 0.6949], ["Sc", 0.1073, 0.3741, 0.9223], ["Si", 0.3267, 0.9338, 0.6708], ["Si", 0.761, 0.6801, 0.838], ["Si", 0.3127, 0.0443, 0.8815], ["Sc", 0.0059, 0.9399, 0.8274], ["N", 0.5051, 0.0626, 0.9614], ["O", 0.5215, 0.7929, 0.8671], ["O", 0.2655, 0.0237, 0.6884], ["Si", 0.513, 0.8339, 0.7841], ["O", 0.3667, 0.6569, 0.6485], ["O", 0.1155, 0.57, 0.9376], ["N", 0.9272, 0.179, 0.8085], ["N", 0.5021, 0.685, 0.7945], ["Si", 0.9937, 0.32, 0.6621], ["O", 0.0801, 0.5731, 0.7144], ["Sc", 0.4513, 0.2378, 0.7391], ["N", 0.8289, 0.1853, 0.6509], ["O", 0.1536, 0.9274, 0.8902], ["Si", 0.5134, 0.6624, 0.6602], ["N", 0.5138, 0.5159, 0.6497], ["O", 0.0823, 0.0334, 0.7294], ["O", 0.172, 0.322, 0.9601], ["O", 0.141, 0.6121, 0.8621], ["O", 0.3996, 0.0738, 0.9115], ["O", 0.9675, 0.9584, 0.6506], ["O", 0.2943, 0.3401, 0.8185], ["O", 0.3374, 0.1796, 0.8643], ["Si", 0.2565, 0.7309, 0.939], ["O", 0.5299, 0.8523, 0.7479], ["Sc", 0.8214, 0.9754, 0.9363], ["O", 0.8973, 0.4961, 0.7603], ["Si", 0.0701, 0.4831, 0.8408], ["N", 0.8383, 0.9995, 0.7559], ["O", 0.3674, 0.2295, 0.6484], ["O", 0.3847, 0.8717, 0.7862], ["O", 0.7741, 0.1125, 0.9628], ["O", 0.067, 0.033, 0.7861], ["Sc", 0.2464, 0.2265, 0.7837], ["Sc", 0.8934, 0.5013, 0.9338], ["Sc", 0.6413, 0.164, 0.6825], ["O", 0.9077, 0.7919, 0.7578], ["O", 0.6835, 0.5544, 0.8152], ["O", 0.8737, 0.8617, 0.9093], ["O", 0.4761, 0.0226, 0.6535], ["O", 0.6126, 0.6439, 0.7419], ["N", 0.2197, 0.8626, 0.954], ["N", 0.9231, 0.7498, 0.8551], ["Sc", 0.9503, 0.3752, 0.7887], ["O", 0.2631, 0.3228, 0.9116], ["O", 0.9442, 0.1691, 0.9153], ["Si", 0.1044, 0.4349, 0.7204], ["O", 0.0837, 0.3496, 0.8561], ["Si", 0.5262, 0.744, 0.94], ["Si", 0.9105, 0.8143, 0.6712], ["Si", 0.5222, 0.6561, 0.8791], ["O", 0.8286, 0.1521, 0.8647], ["O", 0.6466, 0.97, 0.799], ["O", 0.4464, 0.4397, 0.9595], ["O", 0.627, 0.3777, 0.7538]]}, "definitions": "The barrier for holes is the channel's valence edge less the insulator's, and that for electrons is the insulator's conduction edge less the channel's. By our own rule, the glass's valence edge passes over one filled level for every 20 anions, which in oxides usually puts it 0.2 to 0.7 eV under the highest, and with nitrogen can put it further. Its conduction edge passes over up to as many empty levels that are spread over fewer than ten atoms.", "run_times": ["r²SCAN and HSE06 on the channel's crystal (4 atoms): 11 s on 16 vCPUs (Intel Xeon).", "melt, quench and vibrations of the glass with PET-MAD, 6 runs (114 atoms): 1,713 to 3,330 s each on 4 vCPUs (AMD EPYC, Intel Xeon).", "r²SCAN relaxation of the glass in the DFT code, 6 runs (114 atoms): 130 to 407 s each on 16 vCPUs (AMD EPYC).", "levels of the glass in the DFT code, once with HSE06 and twice with dielectric-dependent PBE0, 6 runs (114 atoms): 219 to 658 s each on 16 vCPUs (AMD EPYC, Intel Xeon).", "melt and quench of the insulator on the channel with PET-MAD, 10 runs (295 atoms): 896 to 2,031 s each on 16 vCPUs (AMD EPYC, Intel Xeon).", "r²SCAN relaxation of the stack in the DFT code, 10 runs (385 atoms): 502 to 906 s each on 16 vCPUs (Intel Xeon)."]}